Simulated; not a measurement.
{"material": "amorphous Zr₃₆Si₃₅Hf₂₃Ti₆ oxide", "nominal_atomic_percent": {"Hf": 7.67, "O": 66.67, "Si": 11.67, "Ti": 2.0, "Zr": 12.0}, "how_its_cells_were_made": "The learned potential PET-MAD-S 1.6 cooled 6 melts of about 100 atoms (starting temperature 3900 to 4300 K) at 85 to 95 K/ps, with its pressure corrected to DFT's, to 45% of their starting temperature, and then to 300 K in a few ps. VASP, in r²SCAN+rVV10 without spin, then relaxed each glass's atoms and volume at 0 K. Springs kept the hot anions from pairing. So fast a quench leaves more disorder than a real glass has, and the composition may really crystallise or unmix.", "cells": 6, "density": {"method": "The volume that VASP's r²SCAN+rVV10 gave after the learned potential's quench.", "known_error": "It was 4% from the measured density (root mean square) in 45 oxide glasses and dense films.", "g_per_cm3": 5.05}, "thermal_conductivity": {"method": "Calculated by the harmonic theory of Allen and Feldman, in r²SCAN+rVV10 without spin, by our plane-wave PAW DFT code. That relaxed each cell's atoms again at its volume, to 0.003 eV/Å, and found its force constants by perturbation theory, at 500 eV and Γ. They were interpolated to 4×4×4 wavevectors, with the long-ranged forces of the Born charges. A mode's diffusivity sums its couplings to the others by the heat flux, and we gave that sum's delta function a Gaussian's standard deviation of 1.2 to 1.3 meV, which is four spacings of the lower half of the modes. The modes have Bose–Einstein statistics, and the structure is frozen at every temperature. Anharmonicity, the long free paths of sound waves, any electrons' heat and a film's interfaces are left out.", "known_error": "It usually reads low, and it failed its check on films. For about 55 bulk oxide glasses at room temperature, it gave a median 0.8 of the measured value, and 0.65 to 1.1 for eight in ten. About a quarter of those were measured as diffusivities, which we multiplied by our own heat capacities. For 19 oxide and nitride films the median was 0.8 too, but that range was 0.5 to 1.6, and it predicted the changes between one laboratory's films no better than assuming none. In–Zn and In–Ga–Zn oxides read 0.45 to 0.75, and no oxide of Hf or Zr could be checked. Other temperatures are nearly unchecked, and the cold values can be much lower still, as Si₃N₄'s was at 100 K.", "numerical_tests": "In tests on three to fourteen oxide cells each, other k-points, a higher cutoff or HSE06 moved the value at 300 K by under 2%. Twice the atoms moved Al₂O₃'s by 2%, and SiO₂'s by −1 ± 8%. VASP's force constants, with our own sum, agreed within 3% in two cells.", "at_300_k_w_per_m_k": 0.758, "its_standard_error_over_the_cells": 0.01, "by_cell_at_300_k_w_per_m_k": {"1": 0.716, "2": 0.746, "3": 0.784, "4": 0.724, "5": 0.777, "6": 0.801}, "thermal_diffusivity_at_300_k_mm2_per_s": 0.342, "by_temperature_w_per_m_k": {"100 K": 0.374, "150 K": 0.519, "200 K": 0.624, "250 K": 0.701, "300 K": 0.758, "400 K": 0.833, "500 K": 0.877, "600 K": 0.905}}, "minimum_thermal_conductivity": {"method": "Cahill and Pohl's formula, for comparison, with the speeds of sound from Voigt's averages of VASP's r²SCAN+rVV10 elastic constants. For those a learned potential proposed how the ions follow a strain.", "known_error": "For about 75 oxides and nitrides, the value at 300 K was a median 1.0 times the measured one, and 0.7 to 1.6 for eight in ten. Such cells' Young's moduli average about a fifth under the measured ones, so the speeds are probably a tenth low.", "longitudinal_and_transverse_speeds_km_per_s": [5.21, 2.84], "at_300_k_w_per_m_k": 0.97, "at_high_temperature_w_per_m_k": 1.1}, "thermodynamics": {"method": "Our harmonic sums over the same r²SCAN+rVV10 modes of our DFT code, at constant volume.", "known_error": "They weren't checked against measurements. They leave out anharmonicity, expansion, the glass transition and the configurational entropy.", "heat_capacity_j_per_g_k": {"100 K": 0.171, "150 K": 0.263, "200 K": 0.337, "250 K": 0.395, "300 K": 0.439, "400 K": 0.501, "500 K": 0.538, "600 K": 0.562}, "vibrational_entropy_at_300_k_j_per_k_and_mole_of_atoms": 17.5, "zero_point_energy_mev_per_atom": 81.0}, "vibrations": {"method": "Our sums over the same harmonic r²SCAN+rVV10 modes and Allen–Feldman diffusivities of our DFT code, with the cells pooled. A participation ratio is 1 where all atoms share a mode's energy equally.", "known_error": "They weren't checked against measurements. In four cells of various glasses, VASP's wavenumbers agreed within about 5 cm⁻¹ (root mean square). So small a cell describes the lowest band poorly, and overstates a localised mode's participation ratio.", "columns": ["per cent of the modes", "their mean diffusivity in mm²/s", "per cent of the conductivity at 300 K", "their mean participation ratio at Γ", "per cent of the infrared intensity at Γ, by the Born charges of every cell"], "by_wavenumber_per_cm": {"0 to 100": [7.2, 0.641, 19.1, 0.23, 0.6], "100 to 200": [16.0, 0.42, 27.0, 0.35, 3.1], "200 to 300": [15.6, 0.315, 18.4, 0.4, 9.5], "300 to 400": [14.0, 0.274, 12.9, 0.38, 14.1], "400 to 500": [12.2, 0.256, 9.1, 0.33, 15.9], "500 to 600": [10.5, 0.262, 6.7, 0.3, 13.5], "600 to 700": [6.2, 0.27, 3.4, 0.24, 7.5], "700 to 800": [4.6, 0.199, 1.5, 0.16, 6.0], "800 to 900": [4.3, 0.137, 0.7, 0.11, 8.0], "900 to 1000": [4.7, 0.157, 0.7, 0.11, 9.9], "1000 to 1100": [3.8, 0.2, 0.5, 0.09, 9.3], "1100 to 1200": [1.1, 0.178, 0.1, 0.04, 2.5]}}, "dielectric_response": {"method": "Perturbation theory in r²SCAN+rVV10 by our DFT code, on a shifted 2×2×2 mesh, with the ions' part from the harmonic modes at Γ. One soft mode can dominate that part in a cell, so these are medians over every cell.", "known_error": "These weren't themselves checked against measurements. In 356 oxide cells both constants were a median 2% above those of a method in VASP, whose static constant erred by about 25% against measured oxides. That one was 1.6 to 1.8 times too high for five of nine films with much La or Zr, and only 0.4 to 0.6 of the four highest measured constants, those of Nb₂O₅, SrTa₂O₆, LaLuO₃ and a bismuth borate.", "electronic_dielectric_constant": 3.65, "static_dielectric_constant": 13.6, "mean_born_charges_e": {"Hf": 4.81, "O": -2.21, "Si": 3.62, "Ti": 4.48, "Zr": 4.9}}, "run_times": ["r²SCAN+rVV10 relaxation, perturbation theory with a field and Allen–Feldman sums in our DFT code, 6 runs (96 to 102 atoms): 469 to 646 s each on 16 vCPUs (AMD EPYC)."]}